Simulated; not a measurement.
{"material": "amorphous SiO₂/largely crystalline HfO₂ with an oxide layer of 75% Ga and 25% Y", "family": "dipole layers between amorphous silica and largely crystalline hafnia", "design": {"dopant": "Ga", "codopant": "Y", "share": 25}, "added_cations_1e14_per_cm2": {"Ga": 5.44, "Y": 1.81}, "method": "Learned potentials made this structure. NEP89 quenched the two films, and PET-MAD relaxed them, and then, with every mass set to 25 u, melted the middle of the stack at 5000 K, held it at 3200 K for 4.5 ps, cooled it to 1400 K in 9 ps and then to 100 K, and relaxed it. r²SCAN at 500 eV (PAW, Γ point, dipole correction) then relaxed it for up to 12 steps, towards 0.12 eV/Å. Atoms tagged 0 stayed where the potentials put them, and those tagged 2 moved as one body. The undoped stacks' and crystalline oxides' values were calculated beforehand in the DFT code, with the same PAW files. A threshold shift is the vacuum step of a blank, which is the same stack with a layer of HfO₂, less this stack's.", "check_against_measurements": "This method missed its check: for six elements, differences between mean shifts were 0.32 V off, where 0.25 was allowed and predicting no change gives 0.44. That supports a large change's direction, and not its size. The other quantities are unchecked. No measured shift was compared for Ga. Measured with Y alone, in other stacks: −0.14 V for 0.1 nm of its oxide, and −0.22 V for 0.7 nm (Zheng et al., IEEE Transactions on Electron Devices, 2022).", "limits": "There is no silicon channel, gate metal or fixed charge, and the layer was put at the interface by hand. The potentials have no explicit long-range electrostatics. PET-MAD's energies favour large dipoles more than r²SCAN's do, so it probably exaggerates differences between layers. The slab's free faces can set its gap. The melt's height is fixed by an assumed volume for each oxide, which the added thickness mostly repeats.", "note": "This is one small glass. Its step scatters from glass to glass by 0.6 to 1.2 V, depending on the layer, so only the mean of many is a prediction. A state's shares are as the DFT code divides it among the atoms, and another division would give other shares.", "zero_of_the_shifts": "The blank only adds HfO₂ to HfO₂, which should shift nothing, yet its vacuum step lies 0.26 ± 0.05 V from that of the stack with no layer, for an unknown cause. So the zero of these shifts is unsure by about that much, and those from the blank were mostly more negative than the measured ones. This layer's mean shift is negative from the blank and positive from the stack with no layer, so the calculation doesn't show which way it moves a threshold.", "threshold_shift_of_all_cells_V": {"mean": -0.03, "standard_error": 0.063, "cells": 128, "mean_from_the_stack_with_no_layer": 0.234}, "r2SCAN": {"vacuum_step_hafnia_less_silica_eV": -1.795, "slab_gap_eV": 4.011, "highest_filled_state_shares": {"Si": 0.01, "O": 0.95, "Hf": 0.03, "Ga": 0.0, "Y": 0.0}, "lowest_empty_state_shares": {"Si": 0.06, "O": 0.58, "Hf": 0.04, "Ga": 0.31, "Y": 0.01}, "threshold_shift_V": -0.607, "largest_force_left_eV_per_angstrom": 0.1, "dopants": {"Ga": {"effective_coordination_number": 3.8, "oxygen_bond_angstrom": 1.855, "share_of_its_oxygens_on_Si": 0.53, "share_of_its_oxygens_on_Hf": 0.47}, "Y": {"effective_coordination_number": 5.38, "oxygen_bond_angstrom": 2.227, "share_of_its_oxygens_on_Si": 0.33, "share_of_its_oxygens_on_Hf": 0.83}}, "Si_O_Si_bridges": 37, "oxygens_on_one_Si": 22, "O_O_bonds": 0}, "structure_from_the_learned_potentials": {"cell_angstrom": [10.5, 10.5, 29.0], "elements": "Si O O O O O Si Si Si O O Si O O O O Si O Si O O Si Si O O O Si O O Si O O Si Si O Si O Si O O Si Si Si O O O O O Si O O O O O O O O O Si O O O Si O Si O Si O O O Si O Hf Hf Hf O O O O O O O O O O O O Hf Hf Hf O O Hf Hf Hf O Hf Hf O Hf Hf O O O O O Hf O O O Hf Hf O Hf O O O Hf O Hf O O O O O O O O Hf O O O O O O Hf Hf Hf O Hf O O O O Ga Ga Y O O Ga O O O Ga O Ga O Ga O Y O O O O", "tags": "11100010111010010101100000010100011110001100100101010010101101101001010122221122211221111112112221212121112211112111221221111222221221212221112211111111111111111111", "positions_angstrom": [[9.069, 6.835, 11.304], [9.045, 5.78, 10.057], [4.196, 10.206, 9.971], [1.648, 9.165, 5.766], [3.771, 7.743, 5.388], [7.476, 1.032, 6.029], [1.518, 1.066, 12.868], [8.667, 5.42, 8.442], [7.766, 7.934, 16.187], [0.371, 10.376, 12.64], [4.609, 3.065, 11.384], [5.131, 8.196, 6.175], [9.794, 8.3, 11.124], [7.151, 5.95, 8.322], [3.136, 3.356, 7.331], [7.758, 1.529, 14.8], [9.757, 3.975, 6.42], [9.075, 7.87, 15.281], [4.71, 3.02, 7.303], [2.853, 0.327, 13.376], [1.849, 4.066, 9.681], [0.182, 9.459, 6.382], [2.316, 7.725, 6.084], [6.136, 0.165, 8.051], [9.752, 8.157, 6.045], [8.655, 4.036, 7.608], [6.038, 0.501, 6.492], [1.876, 9.197, 10.916], [9.465, 2.635, 5.615], [1.555, 3.569, 11.243], [4.958, 1.707, 6.365], [1.26, 6.576, 5.665], [10.224, 6.617, 6.23], [3.477, 9.012, 10.805], [0.842, 2.039, 13.983], [5.78, 2.786, 10.321], [6.857, 9.42, 13.43], [5.891, 5.716, 7.333], [1.317, 1.88, 8.633], [0.708, 3.971, 7.137], [5.811, 10.44, 9.63], [4.068, 3.92, 12.632], [0.189, 0.71, 8.792], [9.818, 6.382, 7.801], [2.935, 6.512, 16.191], [0.458, 9.828, 7.958], [9.933, 0.17, 5.666], [6.323, 1.264, 10.452], [9.016, 1.282, 6.382], [2.613, 4.463, 12.17], [6.062, 6.858, 6.159], [10.304, 0.242, 10.251], [9.345, 1.273, 8.003], [4.539, 5.926, 8.225], [3.667, 7.58, 10.061], [2.402, 7.455, 7.694], [9.807, 6.283, 12.664], [9.585, 5.311, 5.492], [0.32, 9.576, 11.24], [0.075, 3.82, 11.753], [4.741, 8.423, 7.746], [4.296, 8.734, 12.227], [3.585, 7.913, 16.594], [5.104, 2.772, 8.848], [8.662, 1.816, 16.098], [5.697, 9.625, 5.669], [1.774, 3.389, 8.202], [1.874, 1.969, 11.545], [5.662, 4.224, 6.734], [6.881, 3.942, 10.651], [3.788, 7.325, 8.501], [6.557, 9.158, 10.269], [4.412, 4.445, 23.172], [7.912, 9.698, 23.19], [6.162, 1.781, 22.075], [7.912, 0.666, 21.798], [7.043, 9.365, 16.257], [6.163, 2.083, 19.777], [6.164, 8.403, 23.559], [4.413, 3.192, 21.587], [7.916, 8.447, 21.605], [4.723, 10.149, 18.633], [4.352, 2.124, 17.888], [6.16, 5.592, 23.605], [6.159, 0.346, 23.611], [8.091, 5.087, 18.601], [4.767, 7.458, 17.702], [0.902, 1.704, 16.041], [4.18, 8.429, 19.508], [4.083, 2.484, 15.768], [2.751, 4.443, 18.672], [4.412, 0.665, 21.79], [0.123, 7.165, 14.283], [1.067, 8.312, 19.322], [4.412, 9.699, 23.187], [0.912, 0.666, 21.791], [0.912, 4.446, 23.178], [8.326, 8.794, 19.55], [4.414, 8.445, 21.604], [4.239, 3.404, 19.456], [7.911, 4.445, 23.176], [7.33, 10.274, 18.966], [2.662, 0.349, 23.608], [4.168, 8.713, 15.332], [9.666, 3.07, 15.809], [2.7, 7.136, 19.978], [2.664, 7.035, 22.084], [9.659, 3.153, 23.551], [1.709, 8.123, 13.867], [5.371, 4.1, 16.064], [6.362, 6.211, 18.195], [2.836, 0.53, 18.297], [9.665, 8.405, 23.561], [6.118, 0.835, 17.885], [9.729, 7.095, 19.982], [0.617, 7.008, 17.733], [7.913, 5.92, 21.792], [9.661, 1.784, 22.079], [2.495, 9.731, 19.84], [9.664, 7.036, 22.086], [2.664, 5.594, 23.605], [0.096, 4.518, 18.071], [9.458, 2.288, 19.93], [10.056, 9.587, 19.291], [2.816, 1.945, 19.969], [2.663, 3.154, 23.543], [0.908, 3.193, 21.593], [9.663, 0.348, 23.612], [2.662, 1.782, 22.074], [7.912, 3.193, 21.59], [2.647, 8.809, 17.633], [9.662, 5.594, 23.605], [0.914, 5.918, 21.791], [2.726, 0.834, 16.2], [0.912, 8.444, 21.604], [7.83, 3.194, 19.369], [0.912, 9.7, 23.186], [6.163, 7.036, 22.084], [6.161, 3.151, 23.544], [1.675, 5.196, 16.928], [6.179, 7.422, 19.844], [8.116, 7.571, 17.812], [4.414, 5.918, 21.787], [2.662, 8.406, 23.558], [6.695, 0.021, 14.807], [6.312, 8.635, 11.969], [0.931, 3.09, 19.401], [2.199, 3.406, 16.156], [7.676, 4.668, 13.682], [6.287, 5.031, 14.852], [7.414, 6.92, 11.742], [0.494, 5.447, 15.112], [9.727, 0.615, 16.299], [3.224, 9.122, 13.837], [6.802, 6.549, 15.987], [9.658, 6.066, 18.416], [3.991, 2.952, 13.891], [6.839, 5.094, 12.05], [5.465, 0.94, 15.896], [9.889, 3.957, 13.754], [1.076, 1.452, 18.061], [7.746, 2.185, 17.482], [5.192, 5.122, 13.026], [5.752, 4.654, 19.19]]}, "structure_after_r2SCAN": {"cell_angstrom": [10.5, 10.5, 29.0], "elements": "Si O O O O O Si Si Si O O Si O O O O Si O Si O O Si Si O O O Si O O Si O O Si Si O Si O Si O O Si Si Si O O O O O Si O O O O O O O O O Si O O O Si O Si O Si O O O Si O Hf Hf Hf O O O O O O O O O O O O Hf Hf Hf O O Hf Hf Hf O Hf Hf O Hf Hf O O O O O Hf O O O Hf Hf O Hf O O O Hf O Hf O O O O O O O O Hf O O O O O O Hf Hf Hf O Hf O O O O Ga Ga Y O O Ga O O O Ga O Ga O Ga O Y O O O O", "tags": "11100010111010010101100000010100011110001100100101010010101101101001010122221122211221111112112221212121112211112111221221111222221221212221112211111111111111111111", "positions_angstrom": [[9.056, 6.795, 11.289], [9.056, 5.737, 10.049], [4.165, 10.186, 9.943], [1.648, 9.165, 5.766], [3.771, 7.743, 5.388], [7.476, 1.032, 6.029], [1.525, 1.026, 12.759], [8.667, 5.42, 8.442], [7.672, 7.802, 16.076], [0.366, 10.343, 12.59], [4.593, 3.079, 11.335], [5.131, 8.196, 6.175], [9.756, 8.266, 11.084], [7.151, 5.95, 8.322], [3.136, 3.356, 7.331], [7.792, 1.391, 14.623], [9.757, 3.975, 6.42], [9.006, 7.75, 15.206], [4.71, 3.02, 7.303], [2.858, 0.278, 13.263], [1.853, 4.083, 9.669], [0.182, 9.459, 6.382], [2.316, 7.725, 6.084], [6.136, 0.165, 8.051], [9.752, 8.157, 6.045], [8.655, 4.036, 7.608], [6.038, 0.501, 6.492], [1.844, 9.149, 10.867], [9.465, 2.635, 5.615], [1.539, 3.554, 11.21], [4.958, 1.707, 6.365], [1.26, 6.576, 5.665], [10.224, 6.617, 6.23], [3.449, 8.993, 10.784], [0.85, 1.994, 13.873], [5.781, 2.752, 10.308], [6.874, 9.179, 13.402], [5.891, 5.716, 7.333], [1.317, 1.88, 8.633], [0.708, 3.971, 7.137], [5.783, 10.411, 9.617], [4.046, 3.91, 12.587], [0.189, 0.71, 8.792], [9.818, 6.382, 7.801], [2.882, 6.297, 15.994], [0.458, 9.828, 7.958], [9.933, 0.17, 5.666], [6.283, 1.219, 10.469], [9.016, 1.282, 6.382], [2.579, 4.435, 12.169], [6.062, 6.858, 6.159], [10.28, 0.216, 10.235], [9.345, 1.273, 8.003], [4.539, 5.926, 8.225], [3.666, 7.556, 10.06], [2.402, 7.455, 7.694], [9.777, 6.251, 12.654], [9.585, 5.311, 5.492], [0.291, 9.53, 11.2], [0.047, 3.77, 11.697], [4.741, 8.423, 7.746], [4.262, 8.704, 12.202], [3.538, 7.684, 16.434], [5.104, 2.772, 8.848], [8.67, 1.62, 15.954], [5.697, 9.625, 5.669], [1.774, 3.389, 8.202], [1.88, 1.948, 11.456], [5.662, 4.224, 6.734], [6.907, 3.881, 10.622], [3.788, 7.325, 8.501], [6.518, 9.11, 10.231], [4.389, 4.134, 22.999], [7.889, 9.386, 23.017], [6.138, 1.469, 21.902], [7.889, 0.354, 21.625], [7.008, 9.282, 16.2], [6.154, 1.773, 19.614], [6.14, 8.092, 23.387], [4.39, 2.881, 21.414], [7.892, 8.135, 21.432], [4.687, 9.828, 18.383], [4.375, 1.84, 17.74], [6.136, 5.281, 23.432], [6.135, 0.035, 23.438], [8.061, 4.802, 18.296], [4.692, 7.176, 17.544], [0.91, 1.486, 15.892], [4.158, 8.142, 19.35], [4.098, 2.335, 15.681], [2.797, 4.169, 18.506], [4.389, 0.353, 21.617], [0.109, 7.036, 14.31], [1.036, 8.051, 19.131], [4.388, 9.388, 23.014], [0.888, 0.355, 21.618], [0.888, 4.135, 23.005], [8.294, 8.497, 19.4], [4.391, 8.133, 21.431], [4.258, 3.111, 19.306], [7.887, 4.133, 23.003], [7.258, 9.968, 18.902], [2.638, 0.038, 23.435], [4.151, 8.537, 15.225], [9.67, 2.884, 15.748], [2.661, 6.857, 19.791], [2.64, 6.724, 21.912], [9.635, 2.842, 23.378], [1.624, 8.104, 13.878], [5.366, 4.032, 16.077], [6.296, 5.896, 17.988], [2.834, 0.264, 18.128], [9.642, 8.094, 23.388], [6.126, 0.485, 17.696], [9.704, 6.786, 19.8], [0.54, 6.787, 17.512], [7.889, 5.609, 21.619], [9.638, 1.472, 21.906], [2.485, 9.452, 19.672], [9.64, 6.725, 21.913], [2.64, 5.282, 23.432], [0.129, 4.293, 17.958], [9.432, 2.051, 19.75], [10.016, 9.305, 19.133], [2.811, 1.655, 19.796], [2.64, 2.842, 23.37], [0.884, 2.882, 21.421], [9.64, 0.037, 23.439], [2.639, 1.471, 21.901], [7.888, 2.882, 21.417], [2.562, 8.563, 17.447], [9.638, 5.282, 23.433], [0.89, 5.606, 21.618], [2.74, 0.626, 16.031], [0.889, 8.132, 21.431], [7.782, 2.93, 19.19], [0.888, 9.388, 23.013], [6.139, 6.724, 21.911], [6.137, 2.84, 23.372], [1.67, 4.965, 16.796], [6.124, 7.081, 19.675], [8.004, 7.34, 17.666], [4.39, 5.607, 21.614], [2.639, 8.094, 23.385], [6.715, -0.099, 14.659], [6.258, 8.529, 11.903], [0.923, 2.817, 19.24], [2.196, 3.184, 16.044], [7.626, 4.544, 13.631], [6.186, 4.93, 14.746], [7.393, 6.849, 11.687], [0.45, 5.251, 15.027], [9.726, 0.404, 16.101], [3.162, 9.072, 13.799], [6.696, 6.459, 15.805], [9.615, 5.797, 18.21], [4.039, 2.932, 13.839], [6.84, 5.036, 12.006], [5.46, 0.803, 15.687], [9.818, 3.815, 13.688], [1.07, 1.188, 17.895], [7.725, 1.887, 17.327], [5.17, 5.11, 12.98], [5.811, 4.333, 19.086]]}, "run_times": ["melt and quench of 2 cells with the learned potential PET-MAD, 64 runs (164 atoms): 2,656 to 9,174 s each on 4 vCPUs (AMD EPYC, Intel Xeon).", "r²SCAN relaxation, 128 runs (164 atoms): 116 to 869 s each on 16 vCPUs (AMD EPYC, Intel Xeon).", "HSE06 single point, 4 runs (164 atoms): 796 to 1,583 s each on 16 vCPUs (Intel Xeon)."]}